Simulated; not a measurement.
{"formula": "Y2MgS4", "space_group": "Fd-3m", "property": "point defect", "of": {"defect": "Mg on Y's site"}, "method": {"name": "r²SCAN supercell at one k-point, searched from several starting structures in PBEsol, corrected for its size, and set against HSE06's band edges", "program": "VASP 6.6.1, with our DFT code for the band edges and the permittivity, and pydefect 0.10.1 for the correction", "known_error": "This sort of defect wasn't checked systematically, but donors' levels deeper than 0.1 eV were 0.4 eV from measured ones on average, and anion vacancies' 0.6 eV, and localised holes were up to 0.8 eV too deep; formation energies were 0.5 eV off for Schottky and Frenkel pairs, nearly all in halides, and a like calculation of neutral oxygen vacancies was 0.8 eV off."}, "notes": ["The remaining notes are on the crystal's structure and ground state.", "The gap in r²SCAN is typically 20 to 30% too narrow, by our tests."], "caution": "Some of these results are doubtful; see the notes after them.", "values": {"host_band_gap_eV": 2.78, "stable_charges": null, "transition_levels": [{"charges": "+2/+1", "above_valence_band_eV": null, "below_conduction_band_eV": null}, {"charges": "+1/0", "above_valence_band_eV": null, "below_conduction_band_eV": null}, {"charges": "0/-1", "above_valence_band_eV": 0.65, "below_conduction_band_eV": 2.13, "kind": "hole localised at the defect"}], "formation_energy_with_fermi_level_at_valence_band_top_eV": {"+2": 0.66, "+1": null, "0": 1.47, "-1": 2.11}, "formation_energy_with_fermi_level_in_mid_gap_eV": 0.72, "growth_for_these_energies": {"favours_the_defect": "most", "chemical_potentials_from_elements_at_0_K_eV": {"Mg": -3.35, "Y": -6.02}, "in_equilibrium_with": ["the phases into which the crystal would decompose, in its place", "elemental S", "solid MgS from the Materials Project", "solid Y₂S₃ (structure by analogy)"]}, "opposite_growth": {"chemical_potentials_from_elements_at_0_K_eV": {"Mg": -0.66, "Y": -1.98}, "in_equilibrium_with": ["the phases into which the crystal would decompose, in its place", "solid MgS from the Materials Project", "solid Y₂S₃ (structure by analogy)", "solid Y₃S₄ (structure by analogy)"], "adds_to_formation_energy_eV": 1.35}, "unpaired_electrons": {"+2": 1, "+1": 0, "0": 1, "-1": 0}, "capture_of_a_carrier": {"charge_before": 0, "captures": "electron", "zero_phonon_line_eV": 2.13, "relaxation_energy_eV": 0.78, "mean_phonon_energy_meV": 26, "huang_rhys_factor": 30.5, "classical_barrier_to_nonradiative_capture_eV": 0.58, "emission_peak_if_radiative_eV": 1.35, "emission_width_at_300_K_eV": 0.49}}, "structure": {"origin_choice": 2, "cell": {"a": 11.141}, "sites": [["Y", "16c", 0, 0, 0], ["Mg", "8b", 0.375, 0.375, 0.375], ["S", "32e", 0.2456, 0.2456, 0.2456]], "relaxed_in": "r²SCAN", "starting_structure": "a calculated one from the Materials Project"}, "ground_state": {"method": "r²SCAN", "program": "our DFT code", "energy_above_hull_meV_per_atom": 11, "magnetic_order": "none"}, "notes_on_the_results": {"notes": ["Charges from +3 to −1 were calculated, in a supercell of 56 atoms whose images lie 11.1 Å apart. There, at one mean-value k-point, away from Γ, VASP relaxed 14 defect structures with PBEsol, and then, with r²SCAN, the best at each charge that the defect held. A relaxation stops, often at its first step in the second functional, once it is predicted to gain under 4 meV more in the first or 8 meV in the second, and that gain is counted. One that runs out of steps may have up to 50 meV left. The size correction (after Kumagai and Oba) uses a static permittivity of 11.8.", "Aligned by the mean electrostatic potential, HSE06's valence-band top lies 0.40 eV below r²SCAN's, and its conduction-band bottom 0.10 eV above r²SCAN's, whose gap is 2.28 eV with the supercell's settings. Unless it is said below, a deep level stays put while those edges move, so its depth changes by that edge's shift.", "At the level (0/−1) the hole is localised on a single S (one with 2 Mg and 2 Y neighbours). Its energy is taken from the orbital that it empties, in the distorted cell with that orbital filled, since r²SCAN would spread it out, and moves with the valence-band top from r²SCAN to HSE06.", "At a charge of −1, it has 6 S at 2.68 Å, where Y had 6 S at 2.74 Å. At a charge of +2, with one unpaired electron and 80% of the atoms' spin on two S, it has 4 S at 2.37 to 2.46 Å, where Y had 6 S at 2.74 Å (of which 2 S are now 3.53 to 3.70 Å away), and lies 1.1 Å off the site, and one S atom has moved 2.3 Å off its site, and two S have formed a bond of 2.09 Å. At a charge of 0 the defect has the localised hole. 67% of its orbital is on one S. The S's 2 bonds to Mg, of 2.46 to 2.68 Å, lengthen by between 0.05 and 0.63 Å, and its 2 bonds to Y, of 2.71 Å, lengthen by 0.12 Å. The S moves 0.36 Å relative to those neighbours.", "At a charge of +1 it or the atoms near it can rearrange, but the best such structure that was found misses being stable by 0.15 eV where it comes nearest: it has 5 S at 2.46 to 2.55 Å, where Y had 6 S at 2.74 Å (of which 1 S is now 3.01 Å away), and lies 0.6 Å off the site, and 2 Mg atoms have moved 1.0 to 1.1 Å away from the defect's site, and two S have formed a bond of 2.14 Å.", "These energies put the crystal 11 meV per atom above its competing phases of other formulas, which is within the functional's error, so it is taken as level with them, which narrows the chemical potentials' range or fixes them.", "At a charge of 0 the defect can capture an electron from the conduction-band bottom, which frees 2.13 eV. The atoms then move, by 3.6 amu^½ Å in mass-weighted distance, and give 0.78 eV to phonons, so the emission peaks at 1.35 eV. Of that relaxation, 0.20 eV is the correction for the cell's size, mostly for the ions' polarisation beyond it. The motion and its forces are only those within the cell. By the forces that set off that motion, the phonons' mean energy is 26 meV, and so the Huang–Rhys factor is 31. That makes the band 0.33 eV wide at half its height in the cold, and 0.49 eV at 300 K. The two states' parabolas cross 0.58 eV up, which is the classical barrier to capture without light. Any error in HSE06's gap passes into these energies. Stiff modes rule the phonons' mean energy, so the Huang–Rhys factor is a lower bound. In our tests in GaN, this method's emission peaks were 0.15 to 0.9 eV too low.", "The closed shell at a charge of +1 came out unstable beside a stable open one, from whose structure it wasn't started. So a lower form or spin of it may have been missed, and its energy and levels aren't settled.", "These numbers aren't settled, and are only for information. The charges that came out stable are +2, 0 and −1. With the Fermi level at the valence-band top, the formation energy came out at 1.21 eV at a charge of +1. Counted from the valence-band top, the runs put the level (+2/0) at 0.40 eV.", "With the Fermi level less than 0.67 eV below the conduction-band bottom its energy is below zero, so it would form until it had pushed the Fermi level back.", "Only the nearest neighbours are listed, so longer bonds may be left out. HSE06 often makes so wide a gap too narrow, by a few tenths of an eV or, in the widest, by over 2 eV, so levels may lie further from one edge or both than is given, and one just inside the true gap may be missed. The edges' error also passes into the formation energies of charged states, and of those with a shallow or localised carrier."]}, "run_times": {"this_property": ["Our DFT code, r²SCAN single point (14 atoms, 3×3×3 k-mesh): 5 s on 4 vCPUs (Intel Xeon).", "Our DFT code, HSE06 single point (14 atoms, 3×3×3 k-mesh): 12 s on 16 vCPUs (AMD EPYC).", "Our DFT code, r²SCAN single point with band energies (14 atoms, 4×4×4 k-mesh, bands at 4 k-points): 7 s on 4 vCPUs (Intel Xeon).", "Our DFT code, r²SCAN DFPT Γ-point phonons, permittivity and Born charges with their ground state (14 atoms, 4×4×4 k-mesh, further k-points of its own for the field's response): 35 s on 16 vCPUs (AMD EPYC).", "pydefect, finite-size charge corrections, 21 runs: 2 to 4 s each on 4 vCPUs (AMD EPYC), summing to 51 s.", "Its runs, timed or not, include those on the perfect crystal, and any on an element, but not those behind its hull of competing phases."]}}